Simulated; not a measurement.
{"formula": "K3Au5In", "space_group": "Imma", "property": "optical response and colour of a metal", "method": {"name": "r²SCAN", "program": "dft", "known_error": "In our tests on 21 metals, its reflectance near 633 nm missed the measured one by 4 percentage points in the median, but by 19 to 28 in copper, TiN and AuAl₂, and in an earlier test by 38 in VN."}, "notes": ["The spectrum is that of independent particles, without local fields or spin–orbit coupling. The free electrons' damping isn't calculated, but taken as 0.1 eV. The transitions between bands are smeared by 0.1 eV, and their lifetimes, which would smooth peaks and dips, are left out.", "A reflectance is a flat surface's at normal incidence, and the colour is that of its mirror reflection in daylight. They and ε are means over polarisations. The film is free-standing and has that mean ε, and the sunlight is AM1.5G. The sphere is far smaller than the wavelength, and a value for a range is a mean over photon energy.", "r²SCAN puts the filled d bands of Au too high, so any transitions from them begin too low, in a true metal by some tenths of an eV.", "The lowest plasmon is taken as the first energy at which ε₁ rises through zero with an ε₂ under 2, or under 5 if that zero is sharp."], "values": {"unscreened_plasma_energy_of_free_electrons_eV": 2.7, "least_unscreened_plasma_energy_over_polarisations_eV": 2.25, "polarisation_of_plasmon_and_onset": "along a", "lowest_plasmon_eV": null, "interband_onset_eV": null, "reflectance_percent": {"450 nm": 54, "550 nm": 53, "633 nm": 54, "650 nm": 53}, "permittivity_at_633_nm": {"ε1": -1.7, "ε2": 18}, "interband_ε2": {"0.5 eV": 24, "0.75 eV": 17, "1 eV": 22, "1.25 eV": 26, "1.5 eV": 23, "2 eV": 17, "3 eV": 7.1, "5 eV": 3.3}, "plasmonic_quality_−ε1/ε2_at_633_nm": 0.09, "colour_CIELAB": {"L*": 78, "a*": 1, "b*": 1, "C*": 1}, "sunlight_absorbed_by_an_opaque_piece_percent": 46, "daylight_through_a_10_nm_film_percent": 30, "width_of_hyperbolic_range_eV": 0.0, "absorption_of_a_small_sphere_in_water_um2_per_um3": {"400 to 700 nm": 24, "700 to 1350 nm": 6.0}, "mean_interband_ε2_from_800_to_2500_nm": 22}, "structure": {"cell": {"a": 5.58, "b": 19.774, "c": 8.469}, "sites": [["K", "4e", 0, 0.25, 0.379], ["K", "8h", 0, 0.0869, 0.6222], ["Au", "4a", 0, 0, 0], ["Au", "8g", 0.25, 0.0631, 0.25], ["Au", "8h", 0, 0.145, 0.037], ["In", "4e", 0, 0.25, 0.8365]], "relaxed_in": "r²SCAN", "starting_structure": "a measured one from the Crystallography Open Database"}, "ground_state": {"method": "r²SCAN", "program": "dft", "energy_above_hull_meV_per_atom": 0, "magnetic_order": "none"}, "notes_on_the_results": {"notes": ["The free electrons' plasma energy is 2.70 eV (3.3 along a, 2.2 along b and 2.4 along c). The plasmon is given for light polarised along a, where the crystal conducts best. That polarisation's ε₁ first rises through zero at 0.90 eV, but with an ε₂ of 23 that is too damped to count as a plasmon. That polarisation has no plasmon up to 20 eV. By axis, the lowest plasmons are: none under 8 eV (a zero at 0.90 eV is too damped) along a, 6.73 eV (a zero at 0.49 eV is too damped) along b and 6.38 eV (a zero at 0.72 eV is too damped) along c.", "Up to 8 eV, the mean ε₂ of the transitions between bands has a local peak of 26 at 1.2 eV. For light polarised along a, the ε₂ of the transitions between bands is already over 1 at 0.3 eV, the lowest energy that is looked at, so no onset is given.", "The absorption of a small sphere of it in water has no strong, clear peak between 0.5 and 5 eV, but rises to 87 μm² per μm³ by 5 eV. The sphere's plasmon needs ε₁ near −3.5 and a small ε₂.", "From 1.19 eV to 1.94 eV, ε₁ is negative for one polarisation and positive for another, and that is the widest of several such stretches. But to count as hyperbolic it has to be larger in size than ε₂ in both, and no such range is 0.05 eV wide. Within that stretch it comes nearest at 1.41 eV, where ε is −3.7 + 19i along a, 5.8 + 29i along b and 3.1 + 27i along c."]}, "run_times": {"this_property": ["r²SCAN single point with independent-particle optics (18 atoms, 135 k-points, 264 bands, k·p interpolation between the k-points): 97 s on 16 vCPUs (AMD EPYC)."]}}